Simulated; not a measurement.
{"formula": "RbNaYF5", "space_group": "C2/c", "property": "Bader charges", "method": {"name": "r²SCAN, with Bader's analysis of the density", "program": "our DFT code", "known_error": "In our tests on over 100 crystals, our DFT code's and VASP's mean charges of an element differed by 0.01 e in the median, and by about 0.3 e at most, in perchlorates, where our DFT code's match a calculation with all the electrons."}, "notes": ["A Bader charge is not an oxidation state: in a salt it's usually smaller, and in an alloy it also counts how the atoms share the space.", "Our own script averages the atoms' charges, and gives any maximum of the density on a bond between two like atoms of a non-metal or metalloid to those atoms.", "The remaining notes are on the crystal's structure and ground state.", "The gap of a halide in r²SCAN is typically 25 to 35% too narrow, by our tests."], "structure": {"cell": {"a": 7.573, "b": 10.644, "c": 8.369, "beta": 112.04}, "sites": [["Rb", "4e", 0, 0.3335, 0.25], ["Na", "4e", 0, 0.6836, 0.25], ["Y", "4a", 0, 0, 0], ["F", "4e", 0, 0.0632, 0.25], ["F", "8f", 0.0921, 0.1885, 0.592], ["F", "8f", 0.2044, 0.4475, 0.9204]], "relaxed_in": "r²SCAN", "starting_structure": "a calculated one from the Alexandria database"}, "values": {"mean_charges_e": {"Rb": 0.92, "Na": 0.9, "Y": 2.38, "F": -0.84}, "mean_basin_volumes_Å3": {"Rb": 28.0, "Na": 9.2, "Y": 12.4, "F": 19.5}}, "ground_state": {"method": "r²SCAN", "program": "our DFT code", "energy_above_hull_meV_per_atom": 74, "magnetic_order": "none"}, "notes_on_the_results": {"notes": ["The basins leave out 6% of the cell, where the density is under 0.001 electrons per bohr³."]}, "run_times": {"this_property": ["Our DFT code, r²SCAN single point with Bader charges (16 atoms, 144 k-points): 9 s on 16 vCPUs (Intel Xeon)."]}}